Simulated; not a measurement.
{"formula": "Tm3Os", "space_group": "Pnma", "property": "orbital make-up of the electronic states", "method": {"name": "r²SCAN, with Löwdin's projections of the states", "program": "our DFT code", "known_error": "In our tests on 61 crystals, our DFT code and VASP agreed within 0.05 eV on a centre and 1 point on a share nine times in ten, but another choice of orbitals often changes a share by 10 to 60% of itself, and typically moves a centre by 0.1 eV, or by 0.3 for an early metal's d and 0.7 for a metal's p."}, "notes": ["Our DFT code projects the states on free atoms' orbitals, made orthogonal by Löwdin's method, and our own script averages over energy, so counts and shares are approximate.", "A shell's centre is the mean energy of the middle 80% of its filled states, over all its element's atoms, and its marks are the means around their 10% and 90% points. Its count includes its share of the bonds, so a formally empty shell has one too.", "Energies are from the Fermi level, and states are counted down to −12 eV, or −17 for Tm 5d. A shell may have gaps between its marks, so its centre is a mean and needn't be a level. Weight in a distant band can pull a mark far out, and the centre too.", "Densities of states are of both spins, and are converged to about 5%, except beside narrow peaks and in dips. Those at the Fermi level are averaged over about 0.1 eV, so beside a steep edge they take in its tail.", "The rest of the states lies in shells that aren't named, such as most elements' outer s, or in no orbital, as between the atoms. Most metals' empty p shells aren't projected on, so their neighbours' counts and shares take in part of that weight.", "The d shell of Tm is wide enough to take in part of the neighbours' states, so its weight in the filled states and at the Fermi level can be too high.", "These states are calculated without spin–orbit coupling, which would split Os 5d.", "The remaining notes are on the crystal's structure and ground state.", "Tm is calculated as trivalent, with its 4f electrons held in the core, so their moment and levels are left out. Its PAW file is pslibrary's, regenerated with an added f projector that was set by agreement with VASP.", "The ground state's values with spin–orbit coupling are our DFT code's without it, plus the changes that VASP finds in r²SCAN, since our DFT code can't add it with our PAW files that hold 4f electrons in the core."], "structure": {"cell": {"a": 7.285, "b": 8.846, "c": 6.202}, "sites": [["Tm", "4c", 0.0406, 0.25, 0.1265], ["Tm", "8d", 0.1739, 0.0626, 0.6679], ["Os", "4c", 0.3831, 0.25, 0.9642]], "relaxed_in": "r²SCAN", "starting_structure": "a calculated one from the Materials Project"}, "values": {"filled_shells": {"Tm 5d": {"electrons_per_atom": 2.0, "centre_eV": -1.92, "lower_mark_eV": -3.4, "upper_mark_eV": -0.3}, "Os 5d": {"electrons_per_atom": 7.3, "centre_eV": -2.24, "lower_mark_eV": -3.1, "upper_mark_eV": -1.3}}, "states_at_the_fermi_level_per_eV_per_atom": null, "mean_states_per_eV_per_atom_in_ranges_from_the_fermi_level": {"−1.5 to 0 eV": 0.57, "−0.3 to 0 eV": 0.68, "0 to 0.3 eV": 0.7, "0 to 1.5 eV": 0.98}, "shares_at_the_fermi_level_percent": null, "states_at_the_fermi_level_per_eV_per_atom_of_its_element": null}, "ground_state": {"method": "r²SCAN", "program": "our DFT code", "energy_above_hull_meV_per_atom": 0, "magnetic_order_without_4f_moments": null}, "notes_on_the_results": {"notes": ["Within 1.5 eV of the Fermi level the density of states, per eV and atom and averaged over about 0.1 eV, is highest (1.34) at +1.40 eV. Within 1.5 eV of the Fermi level it is lowest (0.41) at −0.90 eV.", "The remaining notes are on the crystal's structure and ground state.", "In r²SCAN the crystal came out without moments, but a metal with much Tm can have a lower state with weak 5d moments, as the element has. Its formation energy, and any height above the hull, would then be slightly too high."]}, "run_times": {"this_property": ["Our DFT code, r²SCAN single point with density of states (16 atoms, 120 k-points, 792-point k-mesh for the density of states): 71 s on 16 vCPUs (AMD EPYC)."]}}